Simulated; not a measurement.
{"formula": "Rb2Ag2USe4", "space_group": "C2/m", "property": "orbital make-up of the electronic states", "method": {"name": "r²SCAN+rVV10, with Löwdin's projections of the states", "program": "our DFT code", "known_error": "In our tests on 61 crystals, our DFT code and VASP agreed within 0.05 eV on a centre and 1 point on a share nine times in ten, but another choice of orbitals often changes a share by 10 to 60% of itself, and typically moves a centre by 0.1 eV, or by 0.3 for an early metal's d and 0.7 for a metal's p."}, "notes": ["Our DFT code projects the states on free atoms' orbitals, made orthogonal by Löwdin's method, and our own script averages over energy, so counts and shares are approximate.", "A shell's centre is the mean energy of the middle 80% of its filled states, over all its element's atoms, and its marks are the means around their 10% and 90% points. Its count includes its share of the bonds, so a formally empty shell has one too.", "Energies are from the valence-band top, and states are counted down to −12 eV, or −17 for Rb 4p, U 6d and Se 4p. A shell may have gaps between its marks, so its centre is a mean and needn't be a level. Weight in a distant band can pull a mark far out, and the centre too.", "In reality the 5f states of U are much changed by spin–orbit coupling and by correlation, which are left out, so their figures are only a rough guide.", "The shares of the highest filled and the lowest empty state are means over any states that are degenerate with them. Those within 0.3 eV can differ, since a flatter band nearby can outweigh that state.", "The rest of the states lies in shells that aren't named, such as most elements' outer s, or in no orbital, as between the atoms. Most metals' empty p shells aren't projected on, so their neighbours' counts and shares take in part of that weight.", "The d shell of U is wide enough to take in part of the neighbours' states, so its weight in the filled states can be too high.", "These states are calculated without spin–orbit coupling, which would split Rb 4p and Se 4p.", "The remaining notes are on the crystal's structure and ground state.", "A partly filled 5f shell has several states in r²SCAN, and a calculation can end in one that is up to 0.1 eV per atom above the lowest, with another gap and another ranking of the magnetic orders.", "The ground state's moments on uranium are the spins alone, without the orbital moments that spin–orbit coupling brings. The real moments on uranium, and their order, may be quite different, or they may vanish.", "r²SCAN puts the filled 5f levels of uranium too high and the empty ones too low, so the real gap may be much wider than r²SCAN's.", "r²SCAN+rVV10 can choose the wrong magnetic order, or give one to a crystal that really has none."], "values": {"filled_shells": {"Rb 4p": {"electrons_per_atom": 6.0, "centre_eV": -11.5, "lower_mark_eV": -11.8, "upper_mark_eV": -11.4}, "Ag 4d": {"electrons_per_atom": 9.8, "centre_eV": -4.22, "lower_mark_eV": -5.1, "upper_mark_eV": -2.2}, "U 6d": {"electrons_per_atom": 2.4, "centre_eV": null, "lower_mark_eV": null, "upper_mark_eV": -1.9}, "U 5f": {"electrons_per_atom": 2.9, "centre_eV": -0.81, "lower_mark_eV": -2.2, "upper_mark_eV": -0.2}, "Se 4p": {"electrons_per_atom": 4.8, "centre_eV": -2.7, "lower_mark_eV": -4.8, "upper_mark_eV": -1.2}}, "shares_within_0.3_eV_of_the_valence_band_top_percent": {"U 5f": 79, "Se 4p": 14, "U 6d": 2, "Ag 4d": 2, "the rest": 2}, "shares_within_0.3_eV_of_the_conduction_band_bottom_percent": {"U 5f": 83, "Se 4p": 12, "Ag 4d": 1, "U 6d": 1, "the rest": 4}, "shares_of_the_highest_filled_state_percent": {"U 5f": 73, "Se 4p": 23, "Ag 4d": 3, "the rest": 1}, "shares_of_the_lowest_empty_state_percent": {"U 5f": 83, "Se 4p": 13, "Ag 4d": 1, "the rest": 4}}, "structure": {"cell": {"a": 15.422, "b": 4.264, "c": 8.097, "beta": 109.81}, "sites": [["Rb", "4i", 0.1341, 0, 0.5705], ["Ag", "4i", 0.3177, 0, 0.0165], ["U", "2a", 0, 0, 0], ["Se", "4i", 0.1923, 0, 0.1928], ["Se", "4i", 0.4889, 0, 0.2348]], "relaxed_in": "r²SCAN+rVV10", "starting_structure": "a calculated one from the Alexandria database"}, "ground_state": {"method": "r²SCAN+rVV10", "program": "our DFT code", "energy_above_hull_meV_per_atom": 0, "magnetic_order": "antiferromagnetic"}, "notes_on_the_results": {"notes": ["Part of U 6d lies far down, among the s bands, which pull its lower mark down to −12.9 eV, and can pull its centre too, which comes out at −4.35 eV, so neither is given as a value.", "The highest energy at which Rb 4p holds most of the states is −11.29 eV, and the next band begins 5.90 eV above that."]}, "run_times": {"this_property": ["Our DFT code, r²SCAN+rVV10 single point with density of states (18 atoms, 7×7×7 k-mesh, 14×14×14 k-mesh for the density of states, spin-polarised): 8.0 min on 32 vCPUs (AMD EPYC)."]}}